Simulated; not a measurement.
{"formula": "Y2Sc2Sn2C", "space_group": "I4/mmm", "property": "Bader charges", "method": {"name": "r²SCAN, with Bader's analysis of the density", "program": "our DFT code", "known_error": "In our tests on over 100 crystals, our DFT code's and VASP's mean charges of an element differed by 0.01 e in the median, and by about 0.3 e at most, in perchlorates, where our DFT code's match a calculation with all the electrons."}, "notes": ["A Bader charge is not an oxidation state: in a salt it's usually smaller, and in an alloy it also counts how the atoms share the space.", "Our own script averages the atoms' charges, and gives any maximum of the density on a bond between two like atoms of a non-metal or metalloid to those atoms.", "Electrons between the atoms, as in an electride, count as an atom's unless the density has a maximum there.", "The values leave out spin–orbit coupling."], "caution": "The crystal's structure or ground state is in some doubt; see the notes after the results.", "values": {"mean_charges_e": {"Y": 1.68, "Sc": 1.58, "Sn": -2.12, "C": -2.27}, "mean_basin_volumes_Å3": {"Y": 17.5, "Sc": 11.2, "Sn": 43.2, "C": 17.5}}, "structure": {"cell": {"a": 4.529, "c": 15.731}, "sites": [["Y", "4e", 0, 0, 0.1589], ["Sc", "4c", 0, 0.5, 0], ["Sn", "4e", 0, 0, 0.3642], ["C", "2a", 0, 0, 0]], "relaxed_in": "r²SCAN", "starting_structure": "a calculated one from the Alexandria database"}, "ground_state": {"method": "r²SCAN", "program": "our DFT code", "energy_above_hull_meV_per_atom": 0, "magnetic_order": "none"}, "notes_on_the_results": {"notes": ["The remaining notes are on the crystal's structure and ground state.", "The ground state's bands, in r²SCAN, touch or overlap only slightly, and that functional can close a real gap."]}, "run_times": {"this_property": ["Our DFT code, r²SCAN single point with Bader charges (7 atoms, 576 k-points): 15 s on 4 vCPUs (AMD EPYC)."]}}